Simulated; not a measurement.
{"formula": "Na2TlPSe4", "space_group": "P-42_1c", "property": "Bader charges", "method": {"name": "r²SCAN+rVV10, with Bader's analysis of the density", "program": "our DFT code", "known_error": "In our tests on over 100 crystals, our DFT code's and VASP's mean charges of an element differed by 0.01 e in the median, and by about 0.3 e at most, in perchlorates, where our DFT code's match a calculation with all the electrons."}, "notes": ["A Bader charge is not an oxidation state: in a salt it's usually smaller, and in an alloy it also counts how the atoms share the space.", "Our own script averages the atoms' charges, and gives any maximum of the density on a bond between two like atoms of a non-metal or metalloid to those atoms.", "The values leave out spin–orbit coupling.", "The remaining notes are on the crystal's structure and ground state.", "The gap in r²SCAN+rVV10 is typically 20 to 30% too narrow, by our tests."], "values": {"mean_charges_e": {"Na": 0.86, "Tl": 0.53, "P": 0.53, "Se": -0.69}, "mean_basin_volumes_Å3": {"Na": 9.8, "Tl": 29.9, "P": 14.8, "Se": 34.7}}, "structure": {"cell": {"a": 7.132, "c": 7.992}, "sites": [["Na", "4d", 0, 0.5, 0.0946], ["Tl", "2a", 0, 0, 0], ["P", "2b", 0, 0, 0.5], ["Se", "8e", 0.156, 0.2076, 0.3466]], "relaxed_in": "r²SCAN+rVV10", "starting_structure": "a calculated one, made by putting other elements into a structure from the Materials Project or the Crystallography Open Database and relaxing it with the learned potential PET-OMat"}, "ground_state": {"method": "r²SCAN+rVV10", "program": "our DFT code", "energy_above_hull_meV_per_atom": 0, "magnetic_order": "none"}, "run_times": {"this_property": ["Our DFT code, r²SCAN+rVV10 single point with Bader charges (16 atoms, 96 k-points): 58 s on 4 vCPUs (Intel Xeon)."]}}